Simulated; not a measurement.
{"subject": "A step of wet etching: the Ge–Ge bond of Ge(GeH₃)(OH)₂–GeH₃, attacked in water by water, with 1 further water molecule", "context": "The cluster is a free molecule that stands for one site of germanium, with no lattice to hold it. The etchant is met in rinses and every aqueous bath. Clusters and etchants are crossed systematically, so this needn't be a workable etch, and one step's rate isn't a film's etch rate.", "cluster_smiles": "[OH][Ge:1]([OH])([GeH3])[GeH3:2]", "etchant_smiles": "[OH2:3]", "numbered_atoms": "1 is the centre, 2 leaves it, and 3 or an atom like it attacks. Protons on N, O, S and halogens are free to move, so the names are of the starting forms.", "total_charge": 0, "method": {"search": "A learned potential (OrbMol-v2), with a correction for the solvent that we fitted to DFT, searched at random for the complexes, intermediates and saddles, with protons passing directly or by way of the other molecules. It kept only paths on which the named etchant breaks the named bond, though a water may bind the centre too, and which leave the cluster's other bonds whole. So an attack by another of the molecules, on another bond or on a capping group may be faster. Most of that search ran on a quicker network that we taught to copy the potential, which then refined the lowest. All structures are closed shells, so no path by way of radicals, or of the solid's own electrons and holes, was searched.", "structures_and_vibrations": "B3LYP-D4 in PySCF, in a C-PCM continuum of water with SMD's radii (but at least 2 Å for metals), then converged the lowest candidates, followed each saddle downhill to both its ends by relaxations in short steps, and gave the vibrations, by differences of its forces. Its basis is def2-SVP on H to F, and def2-TZVP on heavier atoms without the main groups' f functions, with diffuse functions on N, chalcogens and halogens. Every structure, vibration and energy here is from DFT or beyond. ", "energies": "Final energies are single points by PySCF, in the def2-TZVPD basis with density fitting, in SMD's continuum of water at 25 °C, with SMD18's radii for Br and I and at least 2 Å for each metal. Elements past Kr have def2's scalar-relativistic core potentials, and there is no other relativity, no spin–orbit coupling and no counterpoise correction. The second continuum is C-PCM, with 1.2 times the van der Waals radii (1.32 Å for H, and at least 2.4 Å for metals) and no surface tensions. The values in a vacuum are on the same structures. There most ions with two or more negative charges don't bind their last electrons, which only the basis holds in. CCSD(T) is a composite estimate of its basis limit in a vacuum, with ωB97M-V's solvation energy added: Hartree–Fock in quadruple zeta, MP2's correlation extrapolated from triple and quadruple zeta (both by PySCF), and Psi4's DLPNO-CCSD(T) less its local MP2 in triple zeta, with its normal cut-offs, but for a tight one on pairs and looser ones on triples. The bases are jun-cc-pV(n+d)Z for H, B to F and Al to Cl, cc-pwCVnZ for the d block, and aug-cc-pwCVnZ less its highest diffuse shell for the heavier p block, with core potentials from Cu on. The d block's outer cores and the heavier p block's d shells are correlated, and other cores are frozen. On 14 small reactions of ours, the local approximation was 0.014 eV (0.6% of their mean size) from canonical CCSD(T) on average, and at most 0.04 eV (3%), and bound every complex a little too weakly.", "charges_and_bond_orders": "Charges, Wiberg's bond orders (both in intrinsic atomic orbitals) and frontier levels are ωB97M-V's in SMD. Atoms are numbered by their lines in that point's own structure, and angles are in degrees.", "free_energies": "A free energy adds to each method's energy the zero-point and thermal terms of a rigid rotor and harmonic oscillator, with Grimme's free-rotor entropy for soft modes, at 1 mol/L. Each state is the lowest arrangement that was found for it, with no symmetry number or entropy of conformers, so values are for one bond. Changes of conformer and of hydrogen bonds, the moves of protons away from an intermediate's centre or within the reactants' and products' complexes, and a metal's uptake of water are all taken to be fast.", "barriers_and_rates": "The barrier is the largest rise in free energy along the path, from the separate reactants, their complex, or any intermediate that is reached before that rise's top. B3LYP-D4, with estimated thermal terms, judges which minima off the path are so reached. But where such a minimum seemed deep enough to raise the barrier, and its way in lay within about 30 kJ/mol of that top, ωB97M-V at 25 °C settles it for all methods. Every method's barrier is along the path that is lowest by ωB97M-V, which needn't be its own lowest. Rates are Eyring's, with no tunnelling or recrossing. The continuum is that of pure water at 25 °C at every temperature, which is a rough stand-in for a hot or concentrated bath, and its own entropy is counted in the energy. Bringing molecules together costs a gas's entropy here, so a barrier from the separate reactants probably grows too fast with temperature, by roughly 15 kJ/mol in 100 K, and these rates give no reliable activation energy."}, "known_errors": "These calculations missed their check against measurements, in every method. On 31 measured rates of molecules in water, ωB97M-V's barriers are 13 kJ/mol (17%) off on average, which is over a hundredfold in rate. It orders 49 of 53 clearly different pairs of molecules' rates rightly, but its differences are about as far off as the measured ones are large. Against 19 etch rates of Si, Ge and their compounds, each taken as one site's barrier, it's 27 kJ/mol (30%) off, and orders only 16 of 21 clear pairs rightly, so it doesn't predict selectivities. Its 22 activation energies are 30 kJ/mol (51%) too low on average. No molecule tested an oxidation, fluoride's attack on Si, or any bond of Si or Ge but Si–O, and nothing tested HfO₂, ZrO₂, a low-k film or any III–V compound but AlN. For bonds of Ge, ωB97M-V rightly makes SiGe slower than Si in TMAH, but with a barrier 40 kJ/mol (46%) too high. That of Ge in H₂O₂ is 57 (83%) too high, which wrongly makes it slower than Si there, though it really etches far faster. In our own tests, three new searches in place of the one, with an earlier and less thorough way of following them up, moved 102 barriers by 4 kJ/mol (6%) on average, 13 of them by over 10, and by at most 26. Converging and vibrating the structures again in a triple-zeta basis on every atom moved 21 smaller cases' barriers by 1.2 kJ/mol (1.4%) on average, and by at most 4. The forces leave out the grid's response. Adding it, on a finer grid, moved 34 structures' free energies by 0.3 kJ/mol on average (0.4% of a typical barrier), and by at most 3.", "separate_reactants": {"about": "The zero of every level is the cluster alone at 1 mol/L, and the etchant together with its waters at 27.7 mol/L, which is pure water's 55.3 shared among such clusters, each in the continuum.", "cluster": {"centre": "Ge2", "centre's_charge": 0.92, "centre's_neighbours": [{"atoms": "Ge2–Ge5", "group": "GeH₃, which leaves", "length_ang": 2.448, "bond_order": 0.93, "charge": 0.25}, {"atoms": "Ge2–O1", "group": "OH", "length_ang": 1.833, "bond_order": 0.74, "charge": -0.89, "hydrogen_bonds_accepted": 0, "angle_from_the_leaving_atom": 109}, {"atoms": "Ge2–O3", "group": "OH", "length_ang": 1.833, "bond_order": 0.74, "charge": -0.89, "hydrogen_bonds_accepted": 0, "angle_from_the_leaving_atom": 109}, {"atoms": "Ge2–Ge4", "group": "GeH₃", "length_ang": 2.439, "bond_order": 0.95, "charge": 0.28, "angle_from_the_leaving_atom": 123}], "highest_filled_eV": -9.224, "lowest_empty_eV": 0.907}, "etchant_with_its_waters": {"molecules": "2 H₂O", "highest_filled_eV": -11.431}}, "mechanism": "direct: no adduct of the new group was found to lie on the path", "lowest_path_found": [{"point": "the reactants' complex", "molecules": "Ge₃H₈O₂ + 2 H₂O", "free_energy_at_25_C_kJ_per_mol": {"ωB97M-V": 15.1, "PBE0-D3(BJ)": 11.0, "r²SCAN-D4": 9.3, "LC-ωPBE-D3(BJ)": 16.2, "ωB97M-V in C-PCM": 12.4}, "energy_without_thermal_terms_by_ωB97M-V_kJ_per_mol": -34.5, "centre": "Ge2", "centre's_charge": 0.91, "centre's_neighbours": [{"atoms": "Ge2–Ge5", "group": "GeH₃, which leaves", "length_ang": 2.445, "bond_order": 0.94, "charge": 0.26}, {"atoms": "Ge2–O1", "group": "OH", "length_ang": 1.849, "bond_order": 0.7, "charge": -0.85, "hydrogen_bonds_accepted": 1, "angle_from_the_leaving_atom": 103}, {"atoms": "Ge2–O3", "group": "OH", "length_ang": 1.818, "bond_order": 0.77, "charge": -0.9, "hydrogen_bonds_accepted": 0, "angle_from_the_leaving_atom": 110}, {"atoms": "Ge2–Ge4", "group": "GeH₃", "length_ang": 2.442, "bond_order": 0.94, "charge": 0.28, "angle_from_the_leaving_atom": 123}]}, {"point": "saddle 1", "what": "Between the two ends of its descents, Ge2–O7 forms, Ge2–Ge5 breaks and H18 moves from O7 to Ge5.", "unstable_mode_per_cm": "103i", "that_mode_mostly_changes": ["Ge5–H18", "Ge2–Ge5"], "free_energy_at_25_C_kJ_per_mol": {"ωB97M-V": 153.3, "PBE0-D3(BJ)": 152.0, "r²SCAN-D4": 146.0, "LC-ωPBE-D3(BJ)": 169.6, "ωB97M-V in C-PCM": 153.2}, "energy_without_thermal_terms_by_ωB97M-V_kJ_per_mol": 113.5, "centre": "Ge2", "centre's_charge": 1.27, "centre's_neighbours": [{"atoms": "Ge2–Ge5", "group": "GeH₃, which leaves", "length_ang": 3.323, "bond_order": 0.2, "charge": -0.36}, {"atoms": "Ge2–O1", "group": "OH", "length_ang": 1.808, "bond_order": 0.76, "charge": -0.88, "hydrogen_bonds_accepted": 0, "angle_from_the_leaving_atom": 168}, {"atoms": "Ge2–O3", "group": "OH", "length_ang": 1.795, "bond_order": 0.79, "charge": -0.85, "hydrogen_bonds_accepted": 0, "angle_from_the_leaving_atom": 81}, {"atoms": "Ge2–Ge4", "group": "GeH₃", "length_ang": 2.437, "bond_order": 0.91, "charge": 0.32, "angle_from_the_leaving_atom": 81}, {"atoms": "Ge2–O7", "group": "OH₂", "length_ang": 1.947, "bond_order": 0.49, "charge": -0.67, "hydrogen_bonds_accepted": 0, "angle_from_the_leaving_atom": 73}], "other_changing_bonds": [{"atoms": "Ge5–H18", "length_ang": 2.547, "bond_order": 0.07}], "other_imaginary_modes_counted_as_real_per_cm": ["80i"]}, {"point": "the products' complex", "molecules": "Ge₂H₆O₃ + GeH₄ + H₂O", "free_energy_at_25_C_kJ_per_mol": {"ωB97M-V": 4.9, "PBE0-D3(BJ)": 14.5, "r²SCAN-D4": 4.7, "LC-ωPBE-D3(BJ)": 6.4, "ωB97M-V in C-PCM": 15.7}, "energy_without_thermal_terms_by_ωB97M-V_kJ_per_mol": -29.1, "centre": "Ge2", "centre's_charge": 1.36, "centre's_neighbours": [{"atoms": "Ge2–Ge5", "group": "GeH₄, which leaves", "length_ang": 4.322, "bond_order": 0, "charge": 0.38}, {"atoms": "Ge2–O1", "group": "OH", "length_ang": 1.806, "bond_order": 0.74, "charge": -0.88, "hydrogen_bonds_accepted": 0}, {"atoms": "Ge2–O3", "group": "OH", "length_ang": 1.804, "bond_order": 0.75, "charge": -0.88, "hydrogen_bonds_accepted": 0}, {"atoms": "Ge2–Ge4", "group": "GeH₃", "length_ang": 2.442, "bond_order": 0.9, "charge": 0.25}, {"atoms": "Ge2–O6", "group": "OH", "length_ang": 1.799, "bond_order": 0.76, "charge": -0.91, "hydrogen_bonds_accepted": 0}]}], "barrier": {"at_25_C_kJ_per_mol": {"ωB97M-V": 153.3, "PBE0-D3(BJ)": 152.0, "r²SCAN-D4": 146.0, "LC-ωPBE-D3(BJ)": 169.6, "ωB97M-V in C-PCM": 153.2}, "range_over_the_methods_kJ_per_mol": 23.6, "that_range_as_percent_of_ωB97M-V's_barrier": 15, "by_ωB97M-V_it_runs": "from the separate reactants to saddle 1", "its_parts_by_ωB97M-V_kJ_per_mol": {"energy_in_a_vacuum": 127.4, "the_continuum": -13.9, "zero_point_energy": 2.3, "thermal_enthalpy": -1.9, "minus_T_times_entropy": 39.3}, "the_same_rise_by_the_structures'_B3LYP-D4_kJ_per_mol": 166.4}, "rates": [{"celsius": 25, "barrier_by_ωB97M-V_kJ_per_mol": 153.3, "log10_of_the_rate_per_second_in_pure_water": {"ωB97M-V": -14.1, "PBE0-D3(BJ)": -13.8, "r²SCAN-D4": -12.8, "LC-ωPBE-D3(BJ)": -16.9, "ωB97M-V in C-PCM": -14.0}}, {"celsius": 80, "barrier_by_ωB97M-V_kJ_per_mol": 161.0, "log10_of_the_rate_per_second_in_pure_water": {"ωB97M-V": -10.9, "PBE0-D3(BJ)": -10.7, "r²SCAN-D4": -9.9, "LC-ωPBE-D3(BJ)": -13.4, "ωB97M-V in C-PCM": -10.9}}, {"celsius": 160, "barrier_by_ωB97M-V_kJ_per_mol": 172.1, "log10_of_the_rate_per_second_in_pure_water": {"ωB97M-V": -7.8, "PBE0-D3(BJ)": -7.6, "r²SCAN-D4": -6.9, "LC-ωPBE-D3(BJ)": -9.8, "ωB97M-V in C-PCM": -7.8}}], "another_path": {"mechanism": "direct: no adduct of the new group was found to lie on the path", "points": ["the reactants' complex", {"point": "saddle 2", "what": "Between the two ends of its descents, Ge2–O6 forms and Ge2–Ge5 breaks.", "unstable_mode_per_cm": "63i", "that_mode_mostly_changes": ["Ge2–Ge5"], "free_energy_at_25_C_kJ_per_mol": {"ωB97M-V": 158.6, "PBE0-D3(BJ)": 157.1, "r²SCAN-D4": 151.2, "LC-ωPBE-D3(BJ)": 177.1, "ωB97M-V in C-PCM": 163.4}, "energy_without_thermal_terms_by_ωB97M-V_kJ_per_mol": 112.5, "centre": "Ge2", "centre's_charge": 1.29, "centre's_neighbours": [{"atoms": "Ge2–Ge5", "group": "GeH₃, which leaves", "length_ang": 3.422, "bond_order": 0.17, "charge": -0.34}, {"atoms": "Ge2–O1", "group": "OH", "length_ang": 1.809, "bond_order": 0.75, "charge": -0.88, "hydrogen_bonds_accepted": 0, "angle_from_the_leaving_atom": 168}, {"atoms": "Ge2–O3", "group": "OH", "length_ang": 1.788, "bond_order": 0.8, "charge": -0.86, "hydrogen_bonds_accepted": 0, "angle_from_the_leaving_atom": 76}, {"atoms": "Ge2–Ge4", "group": "GeH₃", "length_ang": 2.441, "bond_order": 0.9, "charge": 0.32, "angle_from_the_leaving_atom": 78}, {"atoms": "Ge2–O6", "group": "OH₂", "length_ang": 1.944, "bond_order": 0.49, "charge": -0.68, "hydrogen_bonds_accepted": 0, "angle_from_the_leaving_atom": 79}]}, {"point": "intermediate 1", "what": "an intermediate with the bond broken and a new group on the centre", "molecules": "Ge₂H₇O₃⁺ + GeH₃⁻ + H₂O", "free_energy_at_25_C_kJ_per_mol": {"ωB97M-V": 143.2, "PBE0-D3(BJ)": 139.1, "r²SCAN-D4": 131.6, "LC-ωPBE-D3(BJ)": 158.6, "ωB97M-V in C-PCM": 153.0}, "energy_without_thermal_terms_by_ωB97M-V_kJ_per_mol": 107.5, "centre": "Ge2", "centre's_charge": 1.36, "centre's_neighbours": [{"atoms": "Ge2–Ge5", "group": "GeH₃, which leaves", "length_ang": 4.167, "bond_order": 0, "charge": -0.36}, {"atoms": "Ge2–O1", "group": "OH", "length_ang": 1.778, "bond_order": 0.82, "charge": -0.86, "hydrogen_bonds_accepted": 0, "angle_from_the_leaving_atom": 61}, {"atoms": "Ge2–O3", "group": "OH", "length_ang": 1.786, "bond_order": 0.81, "charge": -0.86, "hydrogen_bonds_accepted": 0, "angle_from_the_leaving_atom": 162}, {"atoms": "Ge2–Ge4", "group": "GeH₃", "length_ang": 2.448, "bond_order": 0.9, "charge": 0.31, "angle_from_the_leaving_atom": 72}, {"atoms": "Ge2–O6", "group": "OH₂", "length_ang": 1.92, "bond_order": 0.52, "charge": -0.71, "hydrogen_bonds_accepted": 0, "angle_from_the_leaving_atom": 86}]}, {"point": "saddle 3", "what": "Between the two ends of its descents, H16 moves from O6 to O7 and H19 moves from O7 to Ge5.", "unstable_mode_per_cm": "354i", "that_mode_mostly_changes": ["O7–H16", "O6–H16"], "free_energy_at_25_C_kJ_per_mol": {"ωB97M-V": 146.3, "PBE0-D3(BJ)": 140.9, "r²SCAN-D4": 133.1, "LC-ωPBE-D3(BJ)": 160.7, "ωB97M-V in C-PCM": 157.7}, "energy_without_thermal_terms_by_ωB97M-V_kJ_per_mol": 108.6, "centre": "Ge2", "centre's_charge": 1.33, "centre's_neighbours": [{"atoms": "Ge2–Ge5", "group": "GeH₃, which leaves", "length_ang": 4.205, "bond_order": 0, "charge": -0.36}, {"atoms": "Ge2–O1", "group": "OH", "length_ang": 1.789, "bond_order": 0.81, "charge": -0.86, "hydrogen_bonds_accepted": 0, "angle_from_the_leaving_atom": 63}, {"atoms": "Ge2–O3", "group": "OH", "length_ang": 1.787, "bond_order": 0.81, "charge": -0.86, "hydrogen_bonds_accepted": 0, "angle_from_the_leaving_atom": 56}, {"atoms": "Ge2–Ge4", "group": "GeH₃", "length_ang": 2.435, "bond_order": 0.93, "charge": 0.35, "angle_from_the_leaving_atom": 166}, {"atoms": "Ge2–O6", "group": "OH₂", "length_ang": 1.9, "bond_order": 0.56, "charge": -0.72, "hydrogen_bonds_accepted": 0, "angle_from_the_leaving_atom": 83}], "other_changing_bonds": [{"atoms": "Ge5–H19", "length_ang": 2.294, "bond_order": 0.17}, {"atoms": "O6–H16", "length_ang": 1.156, "bond_order": 0.47}, {"atoms": "O7–H16", "length_ang": 1.268, "bond_order": 0.36}]}, "the products' complex"], "barrier_at_25_C_kJ_per_mol": {"ωB97M-V": 158.6, "PBE0-D3(BJ)": 157.1, "r²SCAN-D4": 151.2, "LC-ωPBE-D3(BJ)": 177.1, "ωB97M-V in C-PCM": 163.4}}, "net_reaction": {"about": "That bond's reaction with the neutral reagent, between separate molecules in the continuum with no explicit water, each at 1 mol/L but for water, which is pure. Against eight measured equilibria, ωB97M-V's net reactions are 28 kJ/mol (109%) too favourable for the four in which HF replaces a borate's OH, and 6 (47%) off on average for the rest.", "smiles": "O + [OH][Ge]([OH])([GeH3])[GeH3] >> [GeH4] + [OH][Ge]([OH])([OH])[GeH3]", "free_energy_at_25_C_kJ_per_mol": {"ωB97M-V": -26.6, "PBE0-D3(BJ)": -15.2, "r²SCAN-D4": -27.3, "LC-ωPBE-D3(BJ)": -22.6, "CCSD(T)": -22.3, "ωB97M-V in C-PCM": -28.3}, "energy_without_thermal_terms_by_ωB97M-V_kJ_per_mol": -6.7}, "other_saddles_or_held_points": {"about": "These are the structures' own B3LYP-D4 energies, with no thermal terms, above the reactants' complex. None is on the paths above.", "list": [{"between": ["the reactants' complex", "an adduct"], "is_a_saddle": true, "energy_kJ_per_mol": 104.3, "changing_bonds_ang": ["Ge–O 2.20", "O–H 1.15", "O–H 1.12", "O–H 1.28", "O–H 1.34"]}]}, "starts_in_the_search": 9048, "series": ["Ge–GeH₃, with OH or GeH₃ on the centre, in which what changes is the number of GeH₃ groups on the centre", "Ge(GeH₃)–GeH₃, with H or OH on the centre, in which what changes is the number of OH groups on the centre", "Ge(GeH₃)–GeH₃, with OH or F on the centre, in which what changes is the number of F groups on the centre", "M(OH)₂ with two M′H₃ groups, one of which leaves, in which what changes is the elements M and M′", "Ge(GeH₃)(OH)₂–GeH₃ with each etchant"], "structures_ang": {"the separate cluster": ["O -1.349 -1.132 1.211", "Ge -0.415 0.057 0.174", "O -1.645 1.314 -0.341", "Ge 1.050 1.229 1.732", "Ge 0.430 -1.097 -1.813", "H -1.805 -1.797 0.670", "H -2.152 1.022 -1.116", "H 0.211 1.858 2.860", "H 2.054 0.228 2.332", "H 1.812 2.332 0.977", "H 1.154 -0.086 -2.721", "H 1.410 -2.206 -1.389", "H -0.755 -1.722 -2.577"], "the reactants' complex": ["O 0.062 -1.703 0.081", "Ge -0.473 -0.068 0.758", "O -1.693 0.565 -0.432", "Ge -1.705 -0.417 2.838", "Ge 1.584 1.250 0.645", "O -0.225 1.108 -2.727", "O 0.914 -1.380 -2.497", "H -0.621 -2.386 0.181", "H -1.238 0.827 -1.268", "H -2.885 -1.372 2.579", "H -0.761 -1.032 3.886", "H -2.234 0.935 3.350", "H 2.394 1.068 1.942", "H 2.429 0.786 -0.555", "H 1.221 2.736 0.476", "H 0.441 1.779 -2.513", "H 0.263 0.247 -2.700", "H 0.643 -1.565 -1.562", "H 1.883 -1.377 -2.480"], "saddle 1": ["O -2.085 -1.492 0.649", "Ge -0.874 -0.587 -0.344", "O -1.920 -0.068 -1.708", "Ge 1.132 -1.967 -0.446", "Ge 1.195 1.602 -1.745", "O -0.196 0.463 3.247", "O -0.827 0.965 0.829", "H -2.936 -1.030 0.720", "H -1.420 0.476 -2.340", "H 2.125 -1.307 0.517", "H 0.763 -3.394 -0.008", "H 1.618 -1.916 -1.898", "H 0.840 1.521 -3.294", "H 1.432 3.174 -1.696", "H 2.720 1.182 -1.878", "H -0.572 0.765 1.813", "H -0.967 0.520 3.835", "H -0.139 1.549 0.424", "H 0.112 -0.456 3.325"], "the products' complex": ["O 0.380 2.549 0.185", "Ge -0.154 1.419 -1.119", "O -0.480 2.698 -2.348", "Ge -2.038 -0.047 -0.603", "Ge 0.621 -0.704 2.566", "O 1.314 0.574 -1.725", "O 1.269 -2.113 -1.050", "H 0.623 2.070 0.994", "H -0.873 2.335 -3.157", "H -2.777 -0.322 -1.922", "H -2.953 0.682 0.392", "H -1.499 -1.350 0.000", "H -0.719 0.045 2.657", "H 0.381 -2.125 2.027", "H 1.264 -0.784 3.963", "H 1.563 0.050 1.612", "H 1.312 -0.383 -1.479", "H 2.120 -2.401 -0.683", "H 0.647 -2.194 -0.308"], "saddle 2": ["O 0.677 0.843 -3.040", "Ge -0.073 0.585 -1.414", "O -0.726 2.243 -1.269", "Ge -1.229 -1.553 -1.191", "Ge -1.236 0.729 1.801", "O 1.604 0.648 -0.432", "O 1.890 -0.942 1.506", "H 0.917 0.004 -3.464", "H -1.148 2.303 -0.390", "H -0.615 -2.244 0.029", "H -0.995 -2.349 -2.487", "H -2.706 -1.204 -0.986", "H -1.085 1.915 2.861", "H -2.667 0.241 2.310", "H -0.423 -0.335 2.692", "H 2.383 0.592 -1.015", "H 1.743 -0.011 0.371", "H 2.618 -0.672 2.090", "H 1.071 -0.793 2.028"], "intermediate 1": ["O 0.761 1.879 0.635", "Ge -0.179 1.376 -0.786", "O -0.142 2.875 -1.755", "Ge -2.242 0.077 -0.562", "Ge 0.354 -1.330 2.337", "O 1.167 0.362 -1.705", "O 1.702 -1.784 -0.646", "H 0.630 1.264 1.389", "H -0.803 2.875 -2.467", "H -1.875 -1.367 -0.913", "H -3.237 0.689 -1.555", "H -2.691 0.239 0.892", "H 0.248 0.230 2.717", "H -1.124 -1.670 2.831", "H 1.068 -1.731 3.709", "H 1.431 -0.610 -1.252", "H 0.985 0.221 -2.652", "H 2.658 -1.873 -0.497", "H 1.289 -1.721 0.281"], "saddle 3": ["O 0.582 -0.418 1.691", "Ge -0.391 0.840 0.871", "O -1.658 0.086 -0.139", "Ge -1.089 2.680 2.305", "Ge 0.074 -2.839 -1.111", "O 0.737 1.469 -0.522", "O 0.797 0.067 -2.496", "H 0.651 -1.245 1.169", "H -1.301 -0.674 -0.651", "H -1.719 3.725 1.380", "H 0.184 3.193 2.987", "H -2.093 2.096 3.303", "H 0.671 -2.860 0.378", "H 1.059 -3.955 -1.674", "H -1.136 -3.822 -0.795", "H 0.812 0.812 -1.470", "H 1.626 1.754 -0.244", "H 1.704 -0.066 -2.823", "H 0.491 -0.842 -2.158"]}, "run_times": ["search by a learned potential (OrbMol-v2) plus a model of solvation, 3 runs (11 to 19 atoms): 85 to 1,181 s each on 16 vCPUs (AMD EPYC, Intel Xeon).", "convergence of saddles, with the descents to their ends, by B3LYP-D4 in C-PCM water, in PySCF, 6 runs (19 atoms): 117 to 988 s each on 8 vCPUs (AMD EPYC, Intel Xeon).", "relaxation of the lowest candidates by B3LYP-D4 in C-PCM water, in PySCF, 3 runs (19 atoms): 434 to 688 s each on 8 vCPUs (AMD EPYC).", "vibrations by B3LYP-D4 in C-PCM water, in PySCF, 7 runs (13 to 19 atoms): 180 to 522 s each on 16 vCPUs (AMD EPYC, Intel Xeon).", "relaxation of the lowest candidates by B3LYP-D4 in C-PCM water, in PySCF, 5 runs (3 to 13 atoms): 16 to 264 s each on 4 vCPUs (AMD EPYC).", "search by a learned potential (OrbMol-v2) plus a model of solvation, 3 runs (3 to 6 atoms): 10 to 25 s each on 4 vCPUs (AMD EPYC).", "vibrations by B3LYP-D4 in C-PCM water, in PySCF, 4 runs (3 to 11 atoms): 7 to 210 s each on 4 vCPUs (AMD EPYC).", "def2-TZVPD single points in PySCF, in four functionals in SMD water, and in ωB97M-V also in C-PCM and a vacuum, 11 runs (3 to 19 atoms): 18 to 608 s each on 4 vCPUs (AMD EPYC)."]}